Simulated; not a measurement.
{"formula": "SnTe", "space_group": "Pnma", "property": "vacancy", "of": {"defect": "Te vacancy", "charge": 0}, "method": {"name": "r²SCAN+rVV10 supercell, relaxed in a fixed cell", "program": "dft", "known_error": "In 25 pure metals the vacancy's energy was 0.3 eV from the measured one on average and up to 1.1 eV off, and five vacancies other than O's in compounds with a gap were 0.2 to 1.1 eV too low; no alloy or metallic compound was checked, and of magnetic compounds only two oxides, whose O vacancies were 0.3 and 0.9 eV too high."}, "notes": ["It is in a supercell of 64 atoms that repeats every 13.0 Å.", "In the compound the chemical potential of Te is at most its element's, and wherever it is lower, the vacancy costs less by as much.", "Only the neutral defect was calculated, though in a crystal with a gap a charged one may cost less.", "The values leave out spin–orbit coupling."], "caution": "Some of these results are doubtful; see the notes after them.", "values": {"formation_energy_with_its_atom_put_in_its_element_eV": 2.01, "element_as": "trigonal Te (space group P3_121)", "change_of_net_moment_muB": 0.0}, "structure": {"cell": {"a": 12.256, "b": 4.429, "c": 4.748}, "sites": [["Sn", "4c", 0.12, 0.25, 0.0922], ["Te", "4c", 0.358, 0.25, 0.0112]], "relaxed_in": "r²SCAN+rVV10", "starting_structure": "a calculated one from the Open Quantum Materials Database"}, "ground_state": {"method": "r²SCAN+rVV10", "program": "dft", "energy_above_hull_meV_per_atom": 13, "magnetic_order": "none"}, "notes_on_the_results": {"notes": ["With no atom moved, it would take 2.51 eV in a run without spin, and perhaps far less with spin.", "Relaxing moves the nearest atoms: 3 Sn by between 0.97 Å inwards and 0.45 Å outwards. The distances that shorten by 0.4 Å or more, to under 3.6 Å, are 2 Sn–Te from 3.55 to 2.98 Å, 2 Sn–Sn from 4.55 to 3.30 Å and 1 Sn–Sn from 4.43 to 3.38 Å. Further out, 2 Sn move by 0.7 Å.", "The crystal's gap in r²SCAN+rVV10 is 0.28 eV, and the vacancy leaves no level deep in it, and no free electrons or holes. Its filled levels lie in the valence band or near it, so any electrons that it frees lie that low, which doesn't rule out a deep donor.", "A learned potential (PET-OMat) gave DFT its first guess. It also pushed the atoms around this vacancy to look for other minima, and the lowest that it reached in that way led DFT to the form that counts. Such a search can miss a still lower one. Also relaxed: the same site from its first guess, 0.12 eV higher (its largest move is Sn's 0.60 Å and its shortest new contact is Sn–Sn at 3.55 Å).", "The remaining notes are on the crystal's structure and ground state.", "The crystal lies 13 meV per atom above another structure of this formula, a measured one (COD 4031692) in space group Fm-3m.", "In r²SCAN+rVV10, a gap as narrow as this crystal's is often half the real one, or less."]}, "run_times": {"this_property": ["The learned potential PET-OMat, relaxations of a supercell with a vacancy (63 atoms, 1 defect position): 50 s on 16 vCPUs (AMD EPYC).", "r²SCAN+rVV10 relaxation in a fixed cell, 4 runs (9 k-points): from 70 s (64 atoms, 4 steps) to 2.2 min (63 atoms, 7 steps) on 16 vCPUs (AMD EPYC), summing to 6.6 min.", "r²SCAN+rVV10 single point, 10 runs: from 40 s (63 atoms, 9 k-points) to 3.0 min (64 atoms, 3×3×3 k-mesh) on 16 vCPUs (AMD EPYC), summing to 17 min.", "r²SCAN+rVV10 single point, 2 runs (8 atoms): 10 s (72 k-points) and 16 s (216 k-points) on 4 vCPUs (AMD EPYC).", "Together these used 6.5 vCPU-hours.", "Its runs, timed or not, include those on the perfect crystal, but not any shared ones behind its element's energy."]}}